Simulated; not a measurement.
{"film": "amorphous In–Zn oxide (In:Zn = 1:1)", "defect": "one H in an oxygen vacancy", "method": "Plane-wave PAW DFT in VASP 6.6.1, with the potentials In_d, Ga_d_GW, Zn, O and H, at 450 eV, in a periodic amorphous cell of about 72 metal atoms, made self-consistent at the one k-point (¼, ¼, ¼). Each run begins with a rough one in PBEsol, which in a charged cell gives a BRMIX warning, as it starts from neutral atoms. Every run is a single point at a structure that r²SCAN relaxed in our DFT code, in a cell that a learned potential had quenched. A defect's structure is a minimum from a search about one site. It needn't be the lowest there, nor its charge the stable one. The cell has one defect for about 100 O, and a uniform background cancels any charge. Its O are matched to the perfect film's by the least movement, which also names any vacant site, and a distance from the defect is from the nearest of that site and its H. r²SCAN and LAK are meta-GGAs, and HSE06 is a screened hybrid. A quadrupole coupling, as NMR sees it, is C_Q = eQV_zz/h, where V_zz is the largest principal value in size of the electric field gradient at the nucleus, with the atoms at rest and no spin. η is that tensor's asymmetry, from 0 to 1, and near 1 the sign of C_Q means little. Q is 2.85783 for ²H, −25.58 for ¹⁷O, 772 for ¹¹⁵In, 107 for ⁷¹Ga and 122 for ⁶⁷Zn, in mb (Pyykkö, Mol. Phys. 116, 1328, 2018), the last good to 8%. The cores are frozen, so their polarisation is left out. The atoms described are any H, any hydroxyl's O, the nearest metal to any H on metal and, where electrons are trapped, the nearby metal or pair of metals whose spheres gain most s electrons in r²SCAN. Beside an H, those must also match the metals that hold the electrons in our DFT code. If that leaves no O or no metal, the most changed one is added, which is that within 4 Å whose 1s level the defect moves most, up or down. In, Ga and Zn count as bonded to O within 2.65, 2.35 and 2.5 Å, and to H within 2.45, 2.2 and 2.25, and H to O within 1.3.", "film's_making": "The film is modelled by 7 cubic, periodic and stoichiometric cells of 162 atoms, with no surface and no hydrogen of their own. A learned potential cooled each from a melt, at 10 K/ps from 1,900 to 700 K, at no pressure. 5 more of this film's cells were dropped for beginning to crystallise. r²SCAN relaxed the cells to zero pressure, though a cube keeps a shear stress of about 1 GPa, and aged them: it put a vacancy (neutral, and +2) or a proton at each O, or a hydride beside each metal atom, relaxed, undid that and relaxed again, and kept any form that was over 0.04 eV lower with no O–O or metal–metal bond. A wider search can still find lower ones. A sputtered or ALD film isn't made so, and its structure may differ.", "known_errors": "Against PySCF's r²SCAN with all electrons in 11 small molecules, the gradients at In, Ga and Zn were on average 10 to 12% too small with the usual potentials, and 2 to 4% with semicore ones, which free the next s and p shells. With either they were about 4% too small at O, and 3% too large at H. In four cells of amorphous InGaZnO₄, semicore potentials raised In's by 10%, Ga's by 9% and Zn's by 4%. No value here is corrected for that. In five defects' cells with the usual potentials, a cutoff of 600 eV or four k-points moved an element's in r²SCAN by under 1% on average. No larger cell was tried, and no second code has repeated a film.", "lab_check": "Against seven measured couplings of Zn, Ga and O in crystalline oxides and hydroxides, r²SCAN's median miss was 20%, which misses our bar of 15%, LAK's 20% and HSE06's 18%. r²SCAN's were 20 to 26% too small at three Ga, 43% at the one Zn, and up to 17% too large at three O. With semicore potentials, which we tried afterwards, its median miss was 18%. We found none at In or H, or in a film.", "series": "Quadrupole couplings: single H atoms in oxygen vacancies in amorphous In–Zn oxide (In:Zn = 1:1)", "cell": {"name": "cell 3, site 90", "atoms_with_no_defect": "In36 Zn36 O90", "side_Å": 12.68, "film's_density_g/cm³": 6.32}, "charge": "+1", "hydrogen_is": "H on metal", "metals_about_the_vacant_site_in_the_perfect_film": "InZn3", "atoms_within_4_Å_of_the_defect_or_described_below,_by_their_numbers_in_this_cell,_xyz_in_Å": "the vacant site: -0.16 0.41 -0.54; H 161: 0.00 0.00 0.00; Zn 64: -1.17 1.09 0.71; In 34: 1.92 -0.35 -0.28; O 113: -1.20 1.01 -2.26; Zn 69: -0.40 2.65 -1.43; Zn 66: -1.83 -0.76 -1.92; O 86: -0.14 2.75 0.56; O 143: 1.76 -0.98 1.83; O 104: 1.93 0.42 -2.44; O 88: -0.48 -2.85 0.13; O 130: -1.08 0.88 2.67; O 142: -3.05 1.17 0.08; O 112: 2.67 1.68 0.03; Zn 46: 0.89 0.46 3.03; O 101: -0.41 -1.63 -3.06; In 20: 0.16 0.57 -3.81; O 81: 2.13 -2.26 -1.23; In 0: 0.61 -2.70 2.15; Zn 59: 1.74 2.78 1.29; In 31: -2.37 -2.43 0.98; O 129: -3.11 -1.57 -0.75; In 32: 0.33 -3.12 -1.89; Zn 43: -3.42 2.00 -1.70; O 106: 1.17 3.66 -2.04; O 146: -2.18 3.46 -1.93; In 14: 2.93 2.38 -1.99; O 128: -1.35 -2.48 2.79", "nuclei": [{"nucleus": "²H of atom 161", "is": "an H on metal", "neighbours_(and_how_many_O_each_metal_has)": "Zn at 1.76 Å (3 O), In at 1.97 Å (5 O); nearest O at 2.72 and 2.75 Å", "C_Q_MHz": {"r²SCAN": 0.054, "LAK": 0.055, "HSE06": 0.056}, "η": {"r²SCAN": 0.17, "LAK": 0.17, "HSE06": 0.17}}, {"nucleus": "¹⁷O of atom 113", "is": "the most changed O within 4 Å", "neighbours_(and_how_many_O_each_metal_has)": "Zn at 1.91 Å (4 O), Zn at 2.00 Å (4 O), In at 2.11 Å (6 O)", "from_the_defect_Å": 2.09, "in_the_perfect_film": "Zn at 1.95 Å (4 O), Zn at 1.97 Å (5 O), Zn at 2.16 Å (5 O), In at 2.17 Å (6 O)", "moved_from_there_Å": 0.79, "in_the_perfect_film_in_r²SCAN": {"C_Q_MHz": -3.04, "η": 0.77}, "C_Q_MHz": {"r²SCAN": 3.77, "LAK": 3.52, "HSE06": 3.92}, "η": {"r²SCAN": 0.72, "LAK": 0.79, "HSE06": 0.67}}, {"nucleus": "⁶⁷Zn of atom 64", "is": "the nearest metal to an H on metal", "neighbours": "O at 1.96, 1.97 and 1.98 Å; H at 1.76 Å; nearest metal Zn at 2.76 Å", "from_the_defect_Å": 1.76, "in_the_perfect_film": "O at 1.93, 1.98, 1.98 and 1.98 Å; nearest metal Zn at 2.64 Å", "moved_from_there_Å": 0.22, "in_the_perfect_film_in_r²SCAN": {"C_Q_MHz": 19.1, "η": 0.4}, "C_Q_MHz": {"r²SCAN": 10.7, "LAK": 10.6, "HSE06": 10.7}, "η": {"r²SCAN": 0.65, "LAK": 0.68, "HSE06": 0.68}}], "other_atoms_within_4_Å": {"columns": "the atom (and its neighbours), its distance from the defect in Å, C_Q in MHz in the perfect film in r²SCAN, the same here in r²SCAN, LAK and HSE06, and η here in r²SCAN", "rows": ["In 34 (5 O and 1 H, was 6 O) 1.97 -102 -63 -63 -66 0.67", "Zn 69 (4 O) 2.42 13.3 -15.7 -16.0 -16.1 0.81", "Zn 66 (4 O) 2.46 -16.1 29.2 29.7 29.7 0.83", "O 86 (InZn3) 2.59 2.38 -3.55 -3.41 -3.68 0.24", "O 143 (In3Zn) 2.72 -1.92 -2.00 -1.93 -2.11 0.35", "O 104 (In3Zn) 2.82 3.06 2.42 2.25 2.57 0.52", "O 88 (In4) 2.89 -1.95 -2.09 -1.93 -2.20 0.39", "O 130 (Zn4) 3.01 2.43 2.75 2.63 2.81 0.07", "O 142 (InZn3) 3.05 -2.11 -2.40 -2.33 -2.42 0.82", "O 112 (In3Zn) 3.15 -1.18 1.05 1.04 1.06 0.42", "Zn 46 (4 O) 3.19 -15.0 -15.3 -15.5 -15.8 0.60", "O 101 (In3Zn) 3.25 2.22 -1.90 -1.76 -2.07 0.79", "In 20 (6 O) 3.29 -145 210 209 220 0.89", "O 81 (In3Zn) 3.34 -2.78 -2.64 -2.54 -2.77 0.53", "In 0 (5 O) 3.51 184 164 163 174 0.53", "Zn 59 (4 O) 3.52 20.2 21.8 22.2 22.1 0.70", "In 31 (5 O) 3.53 286 292 292 310 0.49", "O 129 (In2Zn2) 3.56 2.78 2.61 2.44 2.75 0.02", "In 32 (5 O) 3.66 -118 -112 -111 -117 0.22", "Zn 43 (4 O, was 5 O) 3.81 -17.1 19.6 20.2 20.2 0.71", "O 106 (In2Zn2) 3.82 3.57 3.45 3.24 3.65 0.82", "O 146 (Zn4) 3.92 1.63 2.09 2.01 2.15 0.37", "In 14 (6 O) 3.94 122 -118 -116 -124 0.96", "O 128 (In2Zn) 3.97 -3.65 3.67 -3.39 3.91 0.97"]}, "run_times": ["r²SCAN ground state, with core levels and field gradients, in VASP, 2 runs (162 atoms): 647 to 851 s each on 16 vCPUs (AMD EPYC).", "LAK ground state, with core levels and field gradients, in VASP (162 atoms): 755 s on 16 vCPUs (AMD EPYC).", "HSE06 ground state, with core levels and field gradients, in VASP (162 atoms): 2,554 s on 16 vCPUs (Intel Xeon)."]}